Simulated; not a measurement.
{"formula": "RbNaFeBr4", "space_group": "P2_1", "property": "magnetic ground state among collinear orders", "method": {"name": "r²SCAN+U+rVV10 (U = 2.5 eV on Fe)", "program": "dft", "known_error": "On oxides and halides with a U in our tests, it told rightly whether a magnet has a net moment or is an antiferromagnet in 158 of 184, missed measured ordered moments by 0.3 μB on average, and gave an order to 10 of 11 that really have none. Its competing phases and elements may have used any of our builds. Put on one zero, their energies agreed within 0.13 meV per atom in nine of ten, but about one magnetic run in fifty ended in another state."}, "notes": ["The moments are spins alone, and a site's is that within a sphere whose radius is about 0.4 of its atom's shortest bond.", "A label such as Br4 counts that element's sites, in the structure's order.", "In our tests on five chlorides and bromides, the gap in r²SCAN with a U was up to 1.5 eV too narrow.", "With a U, an order of the d orbitals can distort a crystal far more than it really does."], "caution": "Some of these results are doubtful; see the notes after them.", "structure": {"cell": {"a": 6.988, "b": 7.335, "c": 8.979, "beta": 107.52}, "sites": [["Rb", "2a", 0.2438, 0, 0.062], ["Na", "2a", 0.2297, 0.9909, 0.5595], ["Fe", "2a", 0.2236, 0.52, 0.3279], ["Br", "2a", 0.005, 0.7587, 0.7237], ["Br", "2a", 0.0332, 0.2669, 0.7225], ["Br", "2a", 0.3994, 0.5251, 0.128], ["Br", "2a", 0.4565, 0.6089, 0.5785]], "relaxed_in": "r²SCAN+U+rVV10 (U = 2.5 eV on Fe)", "starting_structure": "a calculated one from the Alexandria database"}, "values": {"magnetic_order": "antiferromagnetic", "kind_of_order_is_decided_in_this_method": true, "net_moment_μB_per_formula_unit": 0.0, "site_moments_μB": {"Fe": [3.53, -3.53], "Br4": [0.03, -0.03], "Br3": [0.03, -0.03], "Br1": [0.03, -0.03], "Br2": [0.04, -0.04]}, "list_of_orders": [{"order": "spins opposed in all of the Fe–Fe pairs at 5.54 Å, none at 6.21 Å, all at 6.84 Å and all at 6.99 Å", "energy_meV_per_magnetic_atom": -1.3}, {"order": "the ground state's order (spins opposed in all of the Fe–Fe pairs at 5.54 Å, all at 6.21 Å, all at 6.84 Å and none at 6.99 Å)", "energy_meV_per_magnetic_atom": -1.1}, {"order": "spins opposed in all of the Fe–Fe pairs at 5.54 Å, none at 6.21 Å, none at 6.84 Å and all at 6.99 Å", "energy_meV_per_magnetic_atom": -1.1}, {"order": "spins opposed in half of the Fe–Fe pairs at 5.54 Å, half at 6.21 Å, half at 6.84 Å and all at 6.99 Å", "energy_meV_per_magnetic_atom": -1.1}, {"order": "parallel spins", "energy_meV_per_magnetic_atom": 0}]}, "ground_state": {"method": "r²SCAN+U+rVV10", "program": "dft", "energy_above_hull_meV_per_atom": 50}, "notes_on_the_results": {"notes": ["By their coarse meshes of k-points, the list's energies can be several meV off.", "The crystal's relaxation moved far from the starting structure.", "The crystal's relaxation began in space group P2_1/m with 14 atoms in the primitive cell, and didn't keep that symmetry.", "Spins are opposed in all of the Fe–Fe pairs at 5.54 Å and in all at 6.21 Å. The spins form alternating (010) layers, 3.7 Å apart.", "This is the lowest state found from 11 collinear starts. The list's distances and energies, per Fe, are from rougher runs with fewer k-points, on the structure relaxed from parallel spins. With the full k-points, and relaxed only where that promised a gain, this state lies 1.1 meV per Fe below parallel spins. Relaxing this order promised next to no gain, so its structure is the one to which the parallel start relaxed. The order that is lowest in the list has no final run to set against this one, so the pattern of the opposed spins is in doubt. The list leaves out further states, from −1.0 up.", "The electrons with a U may settle in several states, and this is the lowest that a search found in this cell. The orbitals with a U have less symmetry than the starting structure, and the atoms were free to follow. A run that starts from free atoms' orbitals, with high parallel spins, ends instead in another insulating state. That lies 3 meV per atom above the lowest state that a search of the orbitals finds, with both on a starting guess that a learned potential had relaxed and DFT hadn't."]}}